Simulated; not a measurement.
{"formula": "AgCuAl2Te4", "space_group": "I-42m", "property": "point defect", "of": {"defect": "interstitial H"}, "method": {"name": "HSE06 supercell at one k-point, with the atoms held where r²SCAN+rVV10 left them after a search in PBEsol, and corrected for its size", "program": "VASP 6.6.1, with our DFT code for the band gap and the permittivities, and pydefect 0.10.1 for the correction", "known_error": "Hydrogen's levels were 0.09 eV from measured ones on average in eight semiconductors."}, "notes": ["Charges from +1 to −1 were calculated, in a supercell of 48 atoms whose images lie 11.4 Å apart. There, at one mean-value k-point, away from Γ, VASP relaxed eleven defect structures with PBEsol, and then, with r²SCAN+rVV10, the best at each charge that the defect held. A relaxation stops, often at its first step in the second functional, once it is predicted to gain under 4 meV more in the first or 8 meV in the second, and that gain is counted. One that runs out of steps may have up to 50 meV left. The size correction (after Kumagai and Oba) uses a static permittivity of 9.5 to 10.0 by axis.", "Only its likeliest places were calculated, so a lower one may have been missed. Only the nearest neighbours are listed, so longer bonds may be left out.", "The remaining notes are on the crystal's structure and ground state.", "r²SCAN+rVV10 puts Cu's and Ag's filled d levels too high, so such a compound's gap is typically 0.6 to 1.1 eV too narrow, and can close.", "With spin–orbit coupling a gap in r²SCAN+rVV10 is usually too narrow, so it needn't be nearer the real one than the gap without."], "values": {"host_band_gap_eV": 1.49, "stable_charges": [1, -1], "transition_levels": [{"charges": "+1/-1", "above_valence_band_eV": 0.45, "below_conduction_band_eV": 1.04}]}, "structure": {"cell": {"a": 6.072, "c": 12.382}, "sites": [["Ag", "2a", 0, 0, 0], ["Cu", "2b", 0, 0, 0.5], ["Al", "4d", 0, 0.5, 0.25], ["Te", "8i", 0.2368, 0.2368, 0.3747]], "relaxed_in": "r²SCAN+rVV10", "starting_structure": "a calculated one from the Alexandria database"}, "ground_state": {"method": "r²SCAN+rVV10", "program": "our DFT code", "energy_above_hull_meV_per_atom": 22, "magnetic_order": "none"}, "notes_on_the_results": {"notes": ["VASP then ran HSE06 on two of the defect's structures and on the perfect cell, with the atoms held. Those are the states that were stable in r²SCAN or might become so, and the hybrid hasn't tested any other charge. The valence-band top is the perfect cell's highest level, moved by r²SCAN's step from its k-point to the true top, and the gap of 1.5 eV is HSE06's by our DFT code. These values leave out spin–orbit coupling, which narrows the ground state's gap by 0.17 eV.", "As the Fermi level rises through the gap, the defect's charge goes from +1 to −1. (+1/−1) lies 0.45 eV above the valence-band top and 1.04 eV below the conduction-band bottom. It takes more than one electron at once (negative U), and there the charge 0 lies 0.38 eV higher by a hydrogen-like estimate.", "Counting from the valence-band top, the study from r²SCAN+rVV10's energies, in the same gap, has (+1/−1) at 0.43 eV.", "At a charge of +1, it has 1 Cu at 1.60 Å. At a charge of −1, it has 2 Al at 1.77 Å."]}, "run_times": {"this_property": ["Our DFT code, r²SCAN single point, 2 runs (8 atoms): 7 s (36 k-points) and 14 s (200 k-points) on 4 vCPUs (AMD EPYC).", "Our DFT code, r²SCAN single point with band energies, 2 runs (8 atoms, 36 k-points): 10 s (bands at 14 k-points) and 15 s (bands at 49 k-points) on 4 vCPUs (AMD EPYC).", "Our DFT code, HSE06 single point with band energies (8 atoms, 75 k-points, bands at 3 k-points): 83 s on 16 vCPUs (AMD EPYC).", "Our DFT code, r²SCAN single point with band energies (8 atoms, 75 k-points, bands at 4 k-points): 8 s on 4 vCPUs (AMD EPYC).", "Our DFT code, r²SCAN DFPT Γ-point phonons, permittivity and Born charges with their ground state (8 atoms, 5×5×5 k-mesh, 9×9×9 k-mesh for the density and further k-points of its own for the field's response): 2.0 min on 16 vCPUs (AMD EPYC).", "pydefect, finite-size charge corrections, 13 runs: 2 to 3 s each on 4 vCPUs (AMD EPYC), summing to 32 s.", "Its runs, timed or not, include those on the perfect crystal, and the semilocal search for the defect's structures."]}}